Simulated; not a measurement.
{"formula": "Bi2GaAlO6", "space_group": "P2_1/c", "property": "elastic stiffness", "method": {"name": "r²SCAN, from the stresses under strains of about 1% with the atoms relaxed, at 0 K", "program": "dft", "known_error": "In our tests of r²SCAN on semiconductors and insulators without moments, the bulk modulus was typically 6% from the measured one (167 crystals), and the shear modulus 4%, mostly too high (57)."}, "notes": ["The constants are the independent ones, in Voigt's notation, with x along a and y in the plane of a and b.", "The first three moduli are a polycrystal's, as Hill's means of Reuss's and Voigt's bounds, and they give the sound speeds and the Debye temperature. The hydrostatic bulk modulus is a single crystal's, in the limit of zero pressure. The minimum conductivity is Cahill's estimate of what vibrations alone would carry in the same solid fully disordered, at high temperature, and isn't the crystal's.", "An elastically stable crystal can still have unstable vibrations.", "The values leave out spin–orbit coupling.", "The remaining notes are on the crystal's structure and ground state.", "With spin–orbit coupling a gap in r²SCAN is usually too narrow, so it needn't be nearer the real one than the gap without."], "values": {"bulk_modulus_GPa": 188, "shear_modulus_GPa": 89.1, "young_modulus_GPa": 231, "poisson_ratio": 0.3, "elastically_stable": true, "elastic_constants_GPa": {"C11": 316, "C12": 127, "C13": 158, "C22": 267, "C23": 130, "C33": 289, "C44": 127, "C55": 108, "C66": 70.6, "C15": -0.2, "C25": -0.4, "C35": -1.6, "C46": 0.9}, "density_g_per_cm3": 9.02, "hydrostatic_bulk_modulus_GPa": 187, "bulk_modulus_bounds_GPa": [187, 189], "shear_modulus_bounds_GPa": [86.5, 91.6], "universal_anisotropy_index": 0.31, "bulk_over_shear_modulus": 2.11, "young_moduli_along_x_y_z_GPa": [215, 195, 190], "linear_compressibilities_along_x_y_z_per_TPa": [1.43, 2.25, 1.67], "longitudinal_sound_speed_km_per_s": 5.83, "transverse_sound_speed_km_per_s": 3.14, "mean_sound_speed_km_per_s": 3.51, "debye_temperature_K": 466, "minimum_lattice_thermal_conductivity_W_per_m_K": 1.3}, "structure": {"cell": {"a": 5.373, "b": 5.473, "c": 9.345, "beta": 125.06}, "sites": [["Bi", "4e", 0.2438, 0.0435, 0.7502], ["Ga", "2a", 0, 0, 0], ["Al", "2d", 0.5, 0, 0.5], ["O", "4e", 0.1768, 0.2065, 0.4625], ["O", "4e", 0.2575, 0.7152, 0.4619], ["O", "4e", 0.3297, 0.0191, 0.2547]], "relaxed_in": "r²SCAN", "starting_structure": "a calculated one from the Alexandria database"}, "ground_state": {"method": "r²SCAN", "program": "dft", "energy_above_hull_meV_per_atom": 80, "magnetic_order": "none"}, "notes_on_the_results": {"notes": ["The remaining notes are on the crystal's structure and ground state.", "Without spin–orbit coupling, a wide gap in r²SCAN of an oxide of Bi is typically within about 10% of the measured edge of absorption."]}, "run_times": {"this_property": ["r²SCAN relaxation in a fixed cell for the elastic constants, 9 runs (20 atoms, 90 k-points): from 7 s (1 step) to 58 s (5 steps) on 16 vCPUs (AMD EPYC), summing to 3.3 min."]}}